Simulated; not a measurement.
{"formula": "Y3ONS2", "space_group": "C2/m", "property": "self-trapping of a carrier as a small polaron", "of": {"carrier": "electron"}, "method": {"name": "r²SCAN supercell at one k-point, searched from several distortions in PBEsol, with the carrier's self-interaction avoided by taking its energy from an orbital of the distorted, neutral cell and its forces from a run with a twentieth of it", "program": "VASP 6.6.1, with our DFT code for the permittivities", "known_error": "In 34 cases in oxides and halides, of which only three were free holes, it agreed with measurement on whether a carrier traps itself."}, "notes": ["A starting distortion around a single atom was calculated for Y, and for no other element.", "Only a few of the crystal's bonds and sites were distorted, so a trap elsewhere isn't ruled out.", "The remaining notes are on the crystal's structure and ground state.", "The gap in r²SCAN is typically 20 to 30% too narrow, by our tests."], "structure": {"cell": {"a": 15.134, "b": 3.825, "c": 9.522, "beta": 99.54}, "sites": [["Y", "4i", 0.0524, 0, 0.2625], ["Y", "4i", 0.1967, 0, 0.672], ["Y", "4i", 0.3895, 0, 0.0555], ["O", "4i", 0.4599, 0, 0.8613], ["N", "4i", 0.0951, 0, 0.8055], ["S", "4i", 0.2152, 0, 0.1519], ["S", "4i", 0.3648, 0, 0.5302]], "relaxed_in": "r²SCAN", "starting_structure": "a calculated one, made by putting other elements into a structure from the Materials Project or the Crystallography Open Database and relaxing it with the learned potential PET-OMat"}, "values": {"trapping_energy_eV": 0.0}, "ground_state": {"method": "r²SCAN", "program": "our DFT code", "energy_above_hull_meV_per_atom": 7, "magnetic_order": "none"}, "notes_on_the_results": {"notes": ["The supercell has 56 atoms, and its images lie 9.5 Å apart. In that cell, at one mean-value k-point, away from Γ, VASP relaxed four starting distortions with PBEsol, in which none bound the electron, and then the likeliest of them with r²SCAN. In r²SCAN, at that k-point, the undistorted cell's lowest empty orbital is 87% on Y and 7% on S, counting only what lies within spheres about the atoms, which would miss much of it if it is s-like.", "No self-trapped electron was found. From the likeliest starting structure it spread too far to count as localised in both functionals, even when the forces that it exerts on the atoms were artificially increased. So the trapping energy is given as 0. A large polaron, wider than the cell, isn't ruled out."]}, "run_times": {"this_property": ["Our DFT code, r²SCAN single point (14 atoms, 36 k-points): 8 s on 4 vCPUs (AMD EPYC).", "Our DFT code, r²SCAN DFPT Γ-point phonons, permittivity and Born charges with their ground state (14 atoms, 60 k-points, further k-points of its own for the field's response): 60 s on 16 vCPUs (AMD EPYC).", "pydefect, finite-size charge corrections: 3 s on 4 vCPUs (AMD EPYC)."]}}